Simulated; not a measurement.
{"formula": "Y2Ir2Ga", "space_group": "Immm", "property": "Mössbauer parameters", "of": {"nucleus": "193Ir"}, "method": {"name": "r²SCAN", "program": "dft", "known_error": "These runs use's own PAW data, which differ from the ground state's."}, "notes": ["Spin–orbit coupling is left out, which can move the gradients at and beside Ir. In our tests it moved some heavy elements' by next to nothing, and Bi's in Bi₂Se₃ by over half."], "structure": {"cell": {"a": 4.119, "b": 5.8, "c": 8.415}, "sites": [["Y", "4i", 0, 0, 0.3009], ["Ir", "4g", 0, 0.2619, 0], ["Ga", "2b", 0, 0.5, 0.5]], "relaxed_in": "r²SCAN", "starting_structure": "a calculated one, made by putting other elements into a structure from the Materials Project or the Crystallography Open Database and relaxing it with the learned potential PET-OMat"}, "values": {"sites": {"Ir": {"isomer_shift_mm_per_s": 1.2, "quadrupole_splitting_mm_per_s": -6.33, "Vzz_1e21_V_per_m2": -37.3, "asymmetry": 0.79, "Vzz_axis": "along b (towards a neighbouring Ir)"}}}, "ground_state": {"method": "r²SCAN", "program": "dft", "energy_above_hull_meV_per_atom": 0, "magnetic_order": "none"}, "notes_on_the_results": {"notes": ["The parameters are for atoms at rest. Velocities are for the γ ray of 73 keV. The splitting has the sign of eQVzz, for the ground level's tabulated quadrupole moment Q of +751 mb (Stone, IAEA, INDC(NDS)-0833, 2021).", "By Löwdin's projections in the DFT code, Ir's d orbitals hold 8.15 electrons, and dxy + dx²−y² − (dxz + dyz)/2 − dz² is +0.11, with z along the axis of Vzz. These counts move charge from anions to cations, so they compare only between sites with like neighbours, and to about 0.03 electron. A positive imbalance makes Vzz more positive, but uneven p orbitals, which aren't counted, often outweigh it.", "The isomer shift is against Ir metal, from the density at the nucleus by a straight line that is fitted to the measured shifts of 7 sites. So few sites make the known error itself unsure, and five of them are complex ions, which we calculated in salts of our own choice."]}, "run_times": {"this_property": ["r²SCAN single point with electric field gradients (5 atoms, 4,000 k-points): 60 s on 4 vCPUs (Intel Xeon).", "r²SCAN single point with electric field gradients on a coarser k-mesh as a check (5 atoms, 1,944 k-points): 20 s on 4 vCPUs (Intel Xeon).", "r²SCAN single point (5 atoms, 864 k-points): 17 s on 4 vCPUs (AMD EPYC).", "Together these used 6.5 vCPU-minutes."]}}